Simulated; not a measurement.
{"what": "The passage of one Au atom through graphene with a 21.8° tilt boundary of pentagons and heptagons.", "series": ["Metals through graphene with a 21.8° tilt boundary of pentagons and heptagons (the metal changes)", "Au through openings in graphene (the opening changes)"], "method": "Plane-wave PAW DFT in our DFT code, with a smooth cutoff about 420 eV, Gaussian smearing of 0.05 eV, a dipole correction and a search for lower electronic states at each minimum and top. Structures, and every value that names no other method, are from r²SCAN+rVV10 on a shifted 2×2 k-mesh, at its own lattice constant. The values of HSE06+rVV10, rev-vdW-DF2, RPBE are single points at those structures, and not their own minima or saddles. HSE06's rVV10 has our DFT code's own fitted damping. RPBE has no dispersion. Each value under energies includes the change that r²SCAN+rVV10 gave on a shifted 4×4 k-mesh. The periodic cell is neutral, with one guest, and the sheet free-standing, with no substrate, metal film or field. Energies are static, with no zero-point or thermal terms, and with collinear spin and no spin–orbit coupling.", "search": "The learned potential PET-MAD-S 1.6 proposed the structures: it dropped the atom on up to ten spots of each face (or of one, where they're alike) and put it at 16 random places in the sheet, all within 2.3 Å of the defect's middle, and relaxed 10 ways through, of which 2 had their minima relaxed in DFT. The minima and tops given here were then relaxed in r²SCAN+rVV10, with every atom free and the cell fixed, the tops by a climbing elastic band. The atom was also dropped into the widest channel in r²SCAN+rVV10 itself. The path is the lowest over all those hops, which may be joined through copies by symmetry. Hops that looked far lower than the highest weren't climbed. No path was tried on which the atom stays behind in place of one of the sheet's, so a lower route may exist. The landings and the path were chosen on the coarser k-mesh. In choosing the deepest minimum, two more within 0.15 eV of the lowest were also compared on the finer one.", "lab_check": "The barriers are unchecked, as we found no measured one for a metal's passage through a known opening. Against related measurements, mostly on supported sheets or bulk crystals, r²SCAN+rVV10 missed two of our marks. Taking a top under the free atom's energy plus 0.3 eV as passable, it gave 4 of 5 reported outcomes (3 of them inferred with DFT's help), but not the only one that was blocked, Au at bilayer silica. For K on graphene it gave a binding 46% (0.46 eV) stronger, and a height just over 7% lower, than those on graphite, against marks of 25% and 7%. It met our marks on 6 bond lengths in graphene's holes (1.2% off on average; 4 are EXAFS fits of N-doped carbon powders) and on adatoms' sites and magnetism (5 of 6 right, but not Co's site).", "known_errors": "The search can miss a lower path or minimum. A second one, with other random starts and twice the effort, moved 5 of 58 random cases' barriers by over 0.1 eV: one down by 0.4 eV (53%), and four up by 8 to 14%. Another learned potential led DFT to a barrier over 0.1 eV lower in 2 of 27 (by 4 to 5%), and to such a deeper minimum in 1 of 28 (by 7% of its binding). Cells about twice as large moved 10 barriers by 0.05 eV on average (1.5% of their mean, but 45% of the smallest), and their binding energies by up to 7%, though the cases that depend most on the k-mesh weren't among them. In 4 cases VASP, on the same structures, differed by up to 0.02 eV in the barrier (at most 8%) and up to 0.13 eV in the binding energy (29% of that one).", "definitions": "A minimum counts if the guest has pulled none of the sheet's atoms from its place and lies within 3.1 Å of the defect's axis, or else only where no other was found. A landing is the lowest such one that an atom dropped from that side relaxed into, which can lie within the sheet, or at which the proposed paths stopped at over 0.5 Å from the middle on that side, if the way from there has the same top. A barrier is the path's top over that landing, so it leaves out the energy to get away again afterwards. The binding energy is the free atom's and the empty sheet's, less that of the deepest minimum that counts, which needn't lie on the path. A height is over the sheet's middle plane, as that lies about the atom. The solid metal is fcc Au.", "empty_sheet": {"cell": "C96", "unstrained_lattice_constant_A": 2.455, "faces_are_alike": true, "widest_straight_channel_radius_to_the_nuclei_A": 1.54, "buckling_A": 0.11, "cell_moment_muB": {"r²SCAN+rVV10": 0.0, "HSE06+rVV10": 0.0, "rev-vdW-DF2": 0.0, "RPBE": 0.0}, "work_function_of_the_upper_face_eV": 4.41, "about": "The cell holds two opposed boundaries, 9.7 Å apart, and its sides were relaxed before the guest came."}, "free_atom_moment_muB": {"r²SCAN+rVV10": 1.0, "HSE06+rVV10": 1.0, "rev-vdW-DF2": 1.0, "RPBE": 1.0}, "energies": {"barrier_from_above_eV": {"r²SCAN+rVV10": 6.92, "HSE06+rVV10": 7.39, "rev-vdW-DF2": 6.78, "RPBE": 6.72}, "binding_energy_eV": {"r²SCAN+rVV10": 0.74, "HSE06+rVV10": 0.46, "rev-vdW-DF2": 0.72, "RPBE": 0.14}, "top_over_the_free_atom_eV": {"r²SCAN+rVV10": 6.18, "HSE06+rVV10": 6.93, "rev-vdW-DF2": 6.06, "RPBE": 6.59}, "deepest_minimum_over_the_solid_metal_eV": {"r²SCAN+rVV10": 3.07}, "top_over_the_solid_metal_eV": {"r²SCAN+rVV10": 9.99}, "deepest_minimum_over_an_adatom_on_the_perfect_sheet_eV": {"r²SCAN+rVV10": -0.24, "HSE06+rVV10": -0.15, "rev-vdW-DF2": -0.34, "RPBE": -0.35}, "top_over_an_adatom_on_the_perfect_sheet_eV": {"r²SCAN+rVV10": 6.68, "HSE06+rVV10": 7.24, "rev-vdW-DF2": 6.43, "RPBE": 6.38}}, "agreement": {"barrier_from_above": "The 4 functionals span 0.67 eV (10% of r²SCAN+rVV10's value), and agree on the sign.", "binding_energy": "The 4 functionals span 0.60 eV (81% of r²SCAN+rVV10's value), and agree on the sign.", "top_over_the_free_atom": "The 4 functionals span 0.87 eV (14% of r²SCAN+rVV10's value), and agree on the sign."}, "rates": {"about": "log₁₀ of the passages a second of an atom at the upper landing, by Arrhenius's law with an assumed, and not calculated, attempt frequency of 10¹³ per second. It leaves out getting away on the far side, and the atom's leaving by easier ways.", "at_100_C": {"r²SCAN+rVV10": -80.5, "HSE06+rVV10": -86.8, "rev-vdW-DF2": -78.6, "RPBE": -77.8, "spread_in_decades": 9.0}, "at_400_C": {"r²SCAN+rVV10": -38.8, "HSE06+rVV10": -42.3, "rev-vdW-DF2": -37.8, "RPBE": -37.3, "spread_in_decades": 5.0}}, "landing_from_above": {"height_A": 2.36, "nearest_neighbours_A": {"C": [2.18]}, "guest_hirshfeld_moment_muB": 0.5, "guest_bader_charge_e": -0.06, "largest_move_of_a_sheet_atom_A": 0.43, "cell_moment_muB": {"r²SCAN+rVV10": 0.0, "HSE06+rVV10": 0.0, "rev-vdW-DF2": 0.0, "RPBE": 0.0}, "about_the_moments": "On the finer k-mesh r²SCAN+rVV10 gives the cell 1.0 μB, so these moments, and the splitting of any levels, come partly from the coarser one.", "work_function_of_the_upper_face_eV": 4.59}, "top_of_the_path": {"height_A": -0.99, "nearest_neighbours_A": {"C": [1.97, 2.03, 2.06, 2.07]}, "guest_hirshfeld_moment_muB": 0.15, "guest_bader_charge_e": 0.45, "sheet_bonds_opened": ["C–C from 1.44 to 2.52 Å", "C–C from 1.49 to 2.75 Å"], "largest_move_of_a_sheet_atom_A": 1.47, "cell_moment_muB": {"r²SCAN+rVV10": 1.0, "HSE06+rVV10": 1.0, "rev-vdW-DF2": 1.0, "RPBE": 1.0}, "work_function_of_the_upper_face_eV": 4.49, "energy_of_bending_the_sheet_alone_eV": 10.81}, "path": {"about": "From above to below, in r²SCAN+rVV10, without the finer mesh. Energies count from the landing from above, and the images' include the smearing's entropy.", "steps": [{"minimum_eV": 0.0, "height_A": 2.36, "nearest_neighbours_A": {"C": [2.18]}}, {"hop": "not climbed, as it looked far lower than the highest"}, {"minimum_eV": 0.1, "height_A": 2.33, "nearest_neighbours_A": {"C": [2.25]}}, {"hop": "climbed", "top_eV": 6.37, "images_height_A": [2.33, 2.33, 2.34, 2.03, 1.39, 0.94], "images_eV": [0.1, 0.17, 0.49, 2.59, 6.37, 5.7], "images_cell_moment_muB": [1.0, 1.0, 1.0, 1.0, 1.0, 0.8]}, {"minimum_eV": 5.71, "height_A": 0.94, "nearest_neighbours_A": {"C": [1.97, 1.98, 2.02, 2.03]}}, {"hop": "climbed", "top_eV": 6.89, "images_height_A": [0.94, 2.28, 1.96, 0.92, 0.69, 0.21, -0.99, -2.34, -2.35], "images_eV": [5.7, 1.03, 3.03, 5.72, 5.99, 6.42, 6.89, 0.16, 0.01], "images_cell_moment_muB": [0.8, 1.0, 1.0, 0.8, 0.9, 0.9, 1.0, 1.0, 0.0], "its_dips_relaxed": [{"minimum_eV": 0.1, "height_A": 2.33, "nearest_neighbours_A": {"C": [2.26]}}]}, {"minimum_eV": 0.0, "height_A": -2.36, "nearest_neighbours_A": {"C": [2.18]}}], "crosses_this_far_from_the_axis_A": 0.2, "higher_paths_tops_eV": [7.29]}, "structures": {"about": "Cartesian positions in Å, from r²SCAN+rVV10, of the guest and of 24 of the sheet's atoms about its way.", "cell": [[13.051, 0.0, 0.0], [0.0, 19.346, 0.0], [0.0, 0.0, 14.0]], "empty": ["C -3.27 2.38 0.04", "C -2.78 1.10 0.05", "C -1.43 0.72 0.05", "C 0.95 1.38 0.04", "C -0.44 1.71 0.04", "C 1.84 2.52 0.03", "C -0.92 3.08 0.02", "C 3.74 -1.10 0.05", "C 3.26 2.38 0.04", "C 3.26 -2.38 0.04", "C -2.31 -3.41 0.02", "C 2.89 0.00 0.06", "C 1.50 0.00 0.05", "C 3.74 1.10 0.05", "C 1.84 -2.52 0.03", "C -0.44 -1.71 0.04", "C 0.95 -1.38 0.04", "C -0.92 -3.08 0.02", "C 0.00 -4.16 0.01", "C 1.38 -3.87 0.01", "C -1.43 -0.72 0.05", "C -3.64 0.00 0.06", "C -2.78 -1.10 0.05", "C -3.27 -2.38 0.04"], "landing_from_above": ["Au -1.23 -0.71 2.65", "C -3.27 2.37 0.07", "C -2.78 1.10 0.19", "C -1.43 0.73 0.26", "C 0.95 1.38 0.11", "C -0.45 1.71 0.13", "C 1.84 2.52 0.07", "C -0.92 3.08 0.05", "C 3.74 -1.11 0.05", "C 3.25 2.38 0.06", "C 3.25 -2.38 0.00", "C -2.31 -3.41 0.12", "C 2.89 0.00 0.09", "C 1.50 0.00 0.10", "C 3.74 1.10 0.09", "C 1.84 -2.52 0.00", "C -0.43 -1.72 0.18", "C 0.94 -1.39 0.07", "C -0.91 -3.08 0.10", "C 0.00 -4.16 0.00", "C 1.38 -3.87 -0.02", "C -1.42 -0.72 0.48", "C -3.64 0.00 0.25", "C -2.80 -1.11 0.36", "C -3.27 -2.37 0.20"], "top_of_the_path": ["Au -0.11 -0.67 -1.26", "C -3.22 2.37 -0.76", "C -2.70 1.07 -0.94", "C -1.36 0.93 -1.37", "C 1.03 1.71 -1.30", "C -0.42 1.98 -1.28", "C 1.92 2.74 -1.01", "C -0.90 3.26 -0.92", "C 3.63 -1.12 -0.59", "C 3.31 2.46 -0.88", "C 3.19 -2.38 -0.13", "C -2.40 -3.45 0.66", "C 2.85 0.06 -0.98", "C 1.55 0.38 -1.37", "C 3.76 1.14 -0.89", "C 1.82 -2.65 0.25", "C -0.51 -1.94 0.66", "C 0.82 -1.71 0.26", "C -1.00 -3.25 0.79", "C -0.02 -4.26 0.77", "C 1.37 -3.96 0.61", "C -1.42 -0.94 0.31", "C -3.53 -0.03 -0.48", "C -2.77 -1.10 0.08", "C -3.31 -2.36 0.37"]}, "run_times": ["relaxation with r²SCAN+rVV10 in our DFT code (2 atoms): 4 s on 8 vCPUs (AMD EPYC).", "starting structures, relaxed by the learned potential PET-MAD-S 1.6 (96 atoms): 95 s on 4 vCPUs (AMD EPYC).", "relaxation with r²SCAN+rVV10 in our DFT code (96 atoms): 37 s on 16 vCPUs (AMD EPYC).", "r²SCAN+rVV10 relaxations in our DFT code, with searches for lower electronic states, 13 runs (96 to 97 atoms): 43 to 612 s each on 16 vCPUs (AMD EPYC).", "a search for resting places and paths, by the learned potential PET-MAD-S 1.6 (97 atoms): 2,164 s on 8 vCPUs (AMD EPYC).", "r²SCAN+rVV10 climbing elastic band in our DFT code, with a search for lower electronic states at its top, 5 runs (97 atoms): 986 to 3,741 s each on 16 vCPUs (AMD EPYC).", "single points in our DFT code, with searches for lower electronic states, by r²SCAN+rVV10, rev-vdW-DF2, RPBE, 6 runs (1 to 97 atoms): 47 to 887 s each on 16 vCPUs (AMD EPYC, Intel Xeon 6975P-C).", "HSE06+rVV10 single point in our DFT code, started from r²SCAN+rVV10's, with searches for lower electronic states, 4 runs (1 to 97 atoms): 10 to 41 s each on one H200.", "single points in our DFT code, with searches for lower electronic states, by r²SCAN+rVV10 (96 atoms): 415 s on 16 vCPUs (AMD EPYC).", "r²SCAN+rVV10 relaxation of the solid metal in our DFT code (1 atoms): 17 s on 8 vCPUs (AMD EPYC)."]}